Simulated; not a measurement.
{"formula": "RbY2InSe4", "space_group": "P-6m2", "property": "Bader charges", "method": {"name": "r²SCAN+rVV10, with Bader's analysis of the density", "program": "our DFT code", "known_error": "In our tests on over 100 crystals, our DFT code's and VASP's mean charges of an element differed by 0.01 e in the median, and by about 0.3 e at most, in perchlorates, where our DFT code's match a calculation with all the electrons."}, "notes": ["Sites are numbered by element in the order of the structure's list, and are given only where an element's atoms differ by 0.05 e or more.", "A Bader charge is not an oxidation state: in a salt it's usually smaller, and in an alloy it also counts how the atoms share the space.", "Our own script averages the atoms' charges, and gives any maximum of the density on a bond between two like atoms of a non-metal or metalloid to those atoms.", "The remaining notes are on the crystal's structure and ground state.", "The gap in r²SCAN+rVV10 is typically 20 to 30% too narrow, by our tests."], "structure": {"cell": {"a": 4.146, "c": 15.624}, "sites": [["Rb", "1a", 0, 0, 0], ["Y", "2h", "1/3", "2/3", 0.2549], ["In", "1f", "2/3", "1/3", 0.5], ["Se", "2g", 0, 0, 0.357], ["Se", "2i", "2/3", "1/3", 0.1536]], "relaxed_in": "r²SCAN+rVV10", "starting_structure": "a calculated one from the Open Quantum Materials Database"}, "values": {"mean_charges_e": {"Rb": 0.79, "Y": 1.96, "In": 0.65, "Se": -1.34}, "charges_of_unlike_sites_e": {"Se1": -1.29, "Se2": -1.38}, "mean_basin_volumes_Å3": {"Rb": 27.9, "Y": 15.3, "In": 29.4, "Se": 36.1}}, "ground_state": {"method": "r²SCAN+rVV10", "program": "our DFT code", "energy_above_hull_meV_per_atom": 20, "magnetic_order": "none"}, "run_times": {"this_property": ["Our DFT code, r²SCAN+rVV10 single point with Bader charges (8 atoms, 243 k-points): 21 s on 4 vCPUs (AMD EPYC)."]}}